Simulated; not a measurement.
{"formula": "C18H17NO3S", "space_group": "P-1", "property": "orbital make-up of the electronic states", "method": {"name": "r²SCAN+rVV10, with Löwdin's projections of the states", "program": "our DFT code", "known_error": "In our tests on 61 crystals, our DFT code and VASP agreed within 0.05 eV on a centre and 1 point on a share nine times in ten, but another choice of orbitals often changes a share by 10 to 60% of itself, and typically moves a centre by 0.1 eV, or by 0.3 for an early metal's d and 0.7 for a metal's p."}, "notes": ["Our DFT code projects the states on free atoms' orbitals, made orthogonal by Löwdin's method, and our own script averages over energy, so counts and shares are approximate.", "A shell's centre is the mean energy of the middle 80% of its filled states, over all its element's atoms, and its marks are the means around their 10% and 90% points. Its count includes its share of the bonds, so a formally empty shell has one too.", "Energies are from the valence-band top, and states are counted down to −12 eV. A shell may have gaps between its marks, so its centre is a mean and needn't be a level. Weight in a distant band can pull a mark far out, and the centre too.", "The shares of the highest filled and the lowest empty state are means over any states that are degenerate with them. Those within 0.3 eV can differ, since a flatter band nearby can outweigh that state.", "The rest of the states lies in shells that aren't named, such as most elements' outer s, or in no orbital, as between the atoms.", "The remaining notes are on the crystal's structure and ground state.", "In a crystal of molecules, the gap in r²SCAN+rVV10 was typically 35 to 45% narrower than by G₀W₀ in our tests."], "caution": "Some of these results are doubtful; see the notes after them.", "values": {"filled_shells": {"C 2p": {"electrons_per_atom": 2.7, "centre_eV": -5.49, "lower_mark_eV": -9.5, "upper_mark_eV": -1.6}, "H 1s": {"electrons_per_atom": 0.6, "centre_eV": -6.09, "lower_mark_eV": -9.8, "upper_mark_eV": -3.4}, "O 2p": {"electrons_per_atom": 4.3, "centre_eV": -4.58, "lower_mark_eV": -8.3, "upper_mark_eV": -1.2}, "N 2p": {"electrons_per_atom": 3.5, "centre_eV": -5.95, "lower_mark_eV": -10.4, "upper_mark_eV": -1.1}, "S 3p": {"electrons_per_atom": 3.9, "centre_eV": -3.08, "lower_mark_eV": -6.9, "upper_mark_eV": -0.3}}, "shares_within_0.3_eV_of_the_valence_band_top_percent": {"C 2p": 56, "S 3p": 21, "O 2p": 15, "N 2p": 4, "H 1s": 2, "the rest": 2}, "shares_within_0.3_eV_of_the_conduction_band_bottom_percent": {"C 2p": 76, "O 2p": 11, "S 3p": 5, "N 2p": 3, "H 1s": 1, "the rest": 5}, "shares_of_the_highest_filled_state_percent": {"C 2p": 58, "S 3p": 18, "O 2p": 17, "N 2p": 4, "H 1s": 2, "the rest": 1}, "shares_of_the_lowest_empty_state_percent": {"C 2p": 73, "O 2p": 11, "S 3p": 6, "N 2p": 4, "H 1s": 1, "the rest": 6}}, "structure": {"cell": {"a": 6.876, "b": 10.578, "c": 10.65, "alpha": 91.03, "beta": 99.9, "gamma": 107.06}, "sites": [["C", "2i", 0.008, 0.2199, 0.2094], ["C", "2i", 0.0428, 0.3703, 0.3927], ["C", "2i", 0.0304, 0.8703, 0.357], ["C", "2i", 0.0823, 0.7146, 0.1605], ["C", "2i", 0.0723, 0.7429, 0.6874], ["C", "2i", 0.1017, 0.3209, 0.7945], ["C", "2i", 0.1298, 0.2418, 0.6948], ["C", "2i", 0.2004, 0.3031, 0.1899], ["C", "2i", 0.2345, 0.4478, 0.3741], ["C", "2i", 0.2134, 0.9068, 0.3096], ["C", "2i", 0.2384, 0.5216, 0.926], ["C", "2i", 0.2403, 0.0073, 0.8963], ["C", "2i", 0.2428, 0.8316, 0.2091], ["C", "2i", 0.3129, 0.4143, 0.2704], ["C", "2i", 0.3504, 0.2018, 0.5613], ["C", "2i", 0.4299, 0.0156, 0.846], ["C", "2i", 0.4322, 0.8635, 0.1574], ["C", "2i", 0.4588, 0.8885, 0.8055], ["H", "2i", 0.0265, 0.0993, 0.0654], ["H", "2i", 0.0151, 0.9288, 0.4369], ["H", "2i", 0.0234, 0.605, 0.5283], ["H", "2i", 0.1034, 0.6538, 0.0843], ["H", "2i", 0.1147, 0.5617, 0.8825], ["H", "2i", 0.2041, 0.4777, 1.015], ["H", "2i", 0.2609, 0.2762, 0.1091], ["H", "2i", 0.2483, 0.1995, 0.4698], ["H", "2i", 0.3213, 0.5333, 0.4392], ["H", "2i", 0.3302, 0.1011, 0.5916], ["H", "2i", 0.3375, 0.9908, 0.3579], ["H", "2i", 0.3853, 0.6005, 0.9472], ["H", "2i", 0.3804, 0.1006, 0.1981], ["H", "2i", 0.4092, 0.8121, 0.8705], ["H", "2i", 0.4608, 0.4752, 0.2524], ["H", "2i", 0.47, 0.7799, 0.1183], ["H", "2i", 0.5102, 0.2465, 0.5516], ["O", "2i", 0.226, 0.0997, 0.9639], ["O", "2i", 0.2666, 0.4281, 0.8391], ["O", "2i", 0.3135, 0.2839, 0.6565], ["N", "2i", 0.0758, 0.8927, 0.8772], ["S", "2i", 0.3102, 0.8277, 0.647]], "relaxed_in": "r²SCAN+rVV10", "starting_structure": "a measured one from the Crystallography Open Database"}, "ground_state": {"method": "r²SCAN+rVV10", "program": "our DFT code", "energy_above_hull_meV_per_atom": 216, "magnetic_order": "none"}, "notes_on_the_results": {"notes": ["What a shell has below the lowest energy that is counted, as in the 2s bands of N, O and F, is left out, so its count can be short. That limit may run through a band here, so the marks and centres of N 2p may depend on it.", "The remaining notes are on the crystal's structure and ground state.", "Its volume ends 6% smaller than in the measured structure from which it began. The calculation leaves out thermal and zero-point expansion."]}, "run_times": {"this_property": ["Our DFT code, r²SCAN+rVV10 single point with density of states (80 atoms, 36 k-points, 324-point k-mesh for the density of states): 3.8 min on 16 vCPUs (AMD EPYC)."]}}